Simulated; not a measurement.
{"formula": "Na3SrEu2Sb2As", "space_group": "Amm2", "property": "Mössbauer parameters", "of": {"nucleus": "151Eu"}, "method": {"name": "r²SCAN+rVV10", "program": "dft", "known_error": "In our tests its isomer shifts missed 26 measured ones by 1.3 mm/s on average, of a range of 14."}, "notes": ["The parameters are for atoms at rest. Velocities are for the γ ray of 21.54 keV. The coupling is eQVzz, for the ground level's tabulated quadrupole moment Q of +903 mb (Stone, IAEA, INDC(NDS)-0833, 2021).", "The isomer shift is against EuF₃, from the density at the nucleus by a straight line that is fitted to the measured shifts of 26 sites. It spreads the shifts of Eu(II) about half as widely again as they are measured. For Eu(III) it has held only in oxides and a fluoride. Beside Cl and Br, r²SCAN left that ion partly divalent, and its shift 4 mm/s too low. We haven't compared this nucleus's calculated couplings with measured ones.", "Spin–orbit coupling is left out, which can move the gradients at and beside Eu and Sb. In our tests it moved some heavy elements' by next to nothing, and Bi's in Bi₂Se₃ by over half.", "The gradients are those of the magnetic state, whose order, uneven filling of the orbitals or slight distortion can give a site a gradient or an asymmetry that the structure's symmetry forbids.", "In a metal, Eu that is really trivalent or of intermediate valence can come out too nearly divalent, with a shift that is several mm/s too low.", "The remaining notes are on the crystal's structure and ground state.", "r²SCAN can make the volume of a compound of divalent Eu 5% too small."], "caution": "The crystal's structure or ground state is in some doubt; see the notes after the results.", "structure": {"cell": {"a": 4.711, "b": 13.92, "c": 7.981}, "sites": [["Na", "2a", 0, 0, 0], ["Na", "4d", 0, 0.1171, 0.352], ["Sr", "2b", 0.5, 0, 0.6402], ["Eu", "4e", 0.5, 0.2005, 0.0361], ["Sb", "4d", 0, 0.1688, 0.7369], ["As", "2b", 0.5, 0, 0.2295]], "relaxed_in": "r²SCAN+rVV10", "starting_structure": "a calculated one from the Open Quantum Materials Database"}, "values": {"sites": {"Eu": {"isomer_shift_mm_per_s": -11.1, "quadrupole_coupling_mm_per_s": 10.85, "Vzz_1e21_V_per_m2": 8.63, "asymmetry": 0.09, "Vzz_axis": "towards a neighbouring As"}}}, "ground_state": {"method": "r²SCAN+rVV10", "program": "dft", "energy_above_hull_meV_per_atom": 26, "magnetic_order": "ferromagnetic", "kind_of_order_is_decided_in_this_method": false}, "notes_on_the_results": {"notes": ["No hyperfine field is given, since in our tests at Eu and Gd its contact part was 3 to 8 times the whole measured field.", "The remaining notes are on the crystal's structure and ground state.", "The magnetic order is undecided, since the lowest states are too close to rank with confidence.", "r²SCAN puts europium's filled 4f states too high, which often closes a gap, and then makes its magnetic order unreliable. In that functional the crystal's electrons nearly fill whole bands, so the real one may well be a semiconductor.", "Spin–orbit coupling takes the ground state's density of states at the Fermi level from 0.01 to 0.09 per eV per atom.", "r²SCAN+rVV10 can choose the wrong magnetic order in a metal."]}, "run_times": {"this_property": ["r²SCAN+rVV10 single point with electric field gradients, 2 runs (9 atoms, spin-polarised): 2.4 min (720 k-points) and 5.6 min (1,620 k-points) on 16 vCPUs (Intel Xeon)."]}}